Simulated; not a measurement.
{"material": "amorphous Al₀.₅Si₀.₅O₀.₃₉N₀.₉₁ on GaN", "family": "amorphous insulators on GaN and silicon carbide", "design": {"channel": "GaN", "host": "Si", "guest": "Al", "share": 0.5, "nitrogen": 0.7}, "what": "one cell of amorphous Al₀.₅Si₀.₅O₀.₃₉N₀.₉₁", "formula": "Al29N53O22Si29", "method": "Quenched from the melt with the learned potential PET-MAD, which also gave the vibrations, and relaxed with its cell in r²SCAN (our DFT code). The gap with vibrations is from one snapshot, so its difference from the gap at rest is noisy. A gap is at Γ. It passes over one filled level for every 20 anions, and up to as many empty ones that are spread over fewer than ten atoms. The optical permittivity is from r²SCAN in VASP.", "check_against_measurements": {"summary": "Barriers for holes were compared with 18 photoemission values from three groups, mostly of simple oxides on GaN. A change of insulator within one group's values was 0.63 eV off, against 1.03 eV for predicting no change, but among the metal oxides alone it was hardly better than predicting no change. Barriers for electrons failed the same check (1.6 eV off, no better than no change), and oxynitrides, the interface's own dipole and the other properties are unchecked.", "properties": {"barrier for holes": {"bar": "missed, with an error in a change of 0.63 eV, where 0.5 was allowed and predicting no change gives 1.03", "least_change_taken_as_resolved": "0.65 eV"}}, "failed": {"barrier for electrons": "an error in a change of 1.63 eV, against a bar of 0.50 and 1.60 for predicting no change"}}, "known_limit": "Against 12 measured cases on GaN and SiC, ten of this method's conduction edges were within about 0.8 eV, as often high as low. MgO's was about 3 eV too low, and that of an oxide of Al and Ti 1.5 eV too high. So a change in the barrier for electrons between insulators was no better than predicting none.", "caveats": ["By our own rule, a cell is partly crystallised if its cations' strongest Bragg peak is over half a perfect crystal's. Glassy ones have 0.15 to 0.4 of it, and some lie between.", "The hybrid's gaps of these glasses can miss those of real films by about 2 eV either way. Silica's is 9.9 eV against a measured 8.9 (Afanas'ev and Stesmans, 2000), and MgO's barriers on GaN are 2.3 eV for holes and 0.1 for electrons, against a measured 1.2 and 2.8 (Supardan and colleagues, 2019)."], "quench_ps": 13.8, "partly_crystallised": false, "density_g_cm3": 2.745, "optical_permittivity_zz": 3.435, "gap_ev": {"r2scan": 3.464, "hse06": 4.337, "dielectric_dependent_pbe0": 5.436, "dielectric_dependent_pbe0_with_vibrations": 5.225}, "cations": {"Al": {"anions_around": 4.172, "median_bond_angstrom": 1.868}, "Si": {"anions_around": 3.931, "median_bond_angstrom": 1.712}}, "largest_force_left_ev_angstrom": 0.014, "structure_from_learned_potential": {"lattice_angstrom": [[11.79, 0.0, 0.0], [0.0, 11.79, 0.0], [0.0, 0.0, 11.79]], "sites_fractional": [["O", 0.5948, 0.9891, 0.7426], ["Al", 0.8973, 0.197, 0.3076], ["Al", 0.4155, 0.9149, 0.2157], ["Si", 0.1062, 0.3045, 0.2223], ["O", 0.2131, 0.4741, 0.7555], ["N", 0.8691, 0.2597, 0.9579], ["N", 0.7949, 0.9117, 0.5532], ["O", 0.35, 0.0067, 0.3329], ["Al", 0.2159, 0.3035, 0.4331], ["N", 0.3902, 0.1686, 0.5382], ["Al", 0.7975, 0.8118, 0.4425], ["N", 0.3817, 0.0666, 0.1268], ["N", 0.9483, 0.4834, 0.491], ["Si", 0.1816, 0.8513, 0.1569], ["N", 0.0609, 0.0976, 0.8551], ["N", 0.952, 0.987, 0.0447], ["O", 0.0381, 0.3684, 0.6907], ["Si", 0.841, 0.5785, 0.4811], ["Al", 0.386, 0.6894, 0.2732], ["N", 0.0407, 0.8806, 0.8001], ["N", 0.6523, 0.7277, 0.4488], ["O", 0.1938, 0.3967, 0.5477], ["Si", 0.5954, 0.9492, 0.0712], ["O", 0.6573, 0.376, 0.2197], ["N", 0.7336, 0.1172, 0.6103], ["Al", 0.9466, 0.5259, 0.9388], ["N", 0.7893, 0.6218, 0.6116], ["N", 0.5908, 0.7788, 0.8859], ["Al", 0.6523, 0.0861, 0.8508], ["Si", 0.7119, 0.7023, 0.8686], ["Al", 0.4059, 0.4594, 0.2994], ["Si", 0.5459, 0.8555, 0.7715], ["N", 0.8261, 0.7903, 0.858], ["Si", 0.9363, 0.3457, 0.0587], ["Si", 0.0453, 0.4828, 0.39], ["N", 0.6709, 0.2385, 0.809], ["Al", 0.4111, 0.7147, 0.88], ["Al", 0.4486, 0.0831, 0.4188], ["O", 0.8822, 0.2497, 0.7046], ["Al", 0.377, 0.5232, 0.0786], ["O", 0.0636, 0.8364, 0.2412], ["N", 0.304, 0.5589, 0.2205], ["Al", 0.6802, 0.0369, 0.3198], ["Al", 0.8246, 0.9086, 0.9736], ["Si", 0.1796, 0.3659, 0.6783], ["N", 0.4054, 0.8445, 0.7927], ["N", 0.723, 0.5193, 0.4127], ["Si", 0.4404, 0.3065, 0.5176], ["N", 0.1549, 0.4067, 0.1353], ["Al", 0.6324, 0.2712, 0.3349], ["O", 0.7923, 0.035, 0.8934], ["N", 0.6752, 0.6574, 0.2077], ["N", 0.7128, 0.8617, 0.0739], ["Si", 0.7713, 0.5126, 0.7174], ["N", 0.6706, 0.5846, 0.7938], ["Al", 0.9549, 0.3319, 0.8178], ["Si", 0.464, 0.5016, 0.6673], ["Al", 0.9839, 0.7122, 0.2752], ["Si", 0.1642, 0.5429, 0.1881], ["Si", 0.5015, 0.1329, 0.1822], ["N", 0.4335, 0.5589, 0.7955], ["Si", 0.0343, 0.1217, 0.4638], ["N", 0.3006, 0.804, 0.2112], ["N", 0.7479, 0.3907, 0.6219], ["N", 0.4755, 0.6225, 0.0093], ["N", 0.4895, 0.5834, 0.3363], ["O", 0.3574, 0.3583, 0.4022], ["O", 0.4527, 0.4134, 0.1558], ["O", 0.4852, 0.8126, 0.3136], ["N", 0.8753, 0.4765, 0.0729], ["Al", 0.4058, 0.0564, 0.9761], ["Si", 0.6285, 0.6134, 0.3433], ["N", 0.5009, 0.1879, 0.3119], ["N", 0.9899, 0.071, 0.3325], ["Si", 0.1964, 0.1626, 0.8513], ["N", 0.4134, 0.3801, 0.6355], ["Al", 0.0713, 0.0049, 0.7079], ["O", 0.7146, 0.6454, 0.9988], ["O", 0.2058, 0.2129, 0.246], ["N", 0.6351, 0.4257, 0.9993], ["N", 0.5852, 0.0158, 0.1975], ["N", 0.2911, 0.0552, 0.8785], ["N", 0.5695, 0.553, 0.5865], ["N", 0.5761, 0.9805, 0.4502], ["N", 0.9869, 0.0522, 0.5846], ["O", 0.9444, 0.2399, 0.4637], ["Si", 0.2556, 0.1373, 0.6008], ["N", 0.2205, 0.231, 0.72], ["Si", 0.8473, 0.0377, 0.5798], ["N", 0.9724, 0.2676, 0.1785], ["Al", 0.5602, 0.5341, 0.9029], ["Al", 0.7349, 0.5332, 0.1007], ["Si", 0.1472, 0.6999, 0.9657], ["N", 0.2209, 0.0071, 0.6543], ["N", 0.5753, 0.3358, 0.4669], ["N", 0.7282, 0.8747, 0.3126], ["Al", 0.2676, 0.0839, 0.2301], ["N", 0.0205, 0.6586, 0.8971], ["N", 0.6005, 0.8034, 0.6491], ["O", 0.8802, 0.7472, 0.1789], ["O", 0.1635, 0.9948, 0.1689], ["N", 0.8511, 0.4548, 0.8245], ["Si", 0.9632, 0.7698, 0.8327], ["Al", 0.6477, 0.9631, 0.5976], ["Al", 0.9177, 0.1119, 0.9424], ["N", 0.1691, 0.1649, 0.4859], ["Si", 0.2937, 0.5332, 0.8474], ["N", 0.0695, 0.5852, 0.2955], ["Al", 0.5838, 0.7297, 0.0465], ["Al", 0.3066, 0.9524, 0.7657], ["Al", 0.0131, 0.9879, 0.2029], ["N", 0.1519, 0.8362, 0.0159], ["N", 0.105, 0.3663, 0.3502], ["N", 0.2604, 0.6673, 0.8868], ["Si", 0.6449, 0.681, 0.5951], ["Al", 0.0791, 0.9531, 0.9413], ["O", 0.8923, 0.6969, 0.409], ["N", 0.7499, 0.1717, 0.3243], ["Al", 0.9306, 0.3425, 0.5788], ["N", 0.0416, 0.3933, 0.9443], ["Si", 0.7514, 0.7864, 0.1943], ["Si", 0.1785, 0.3765, 0.9947], ["Si", 0.5736, 0.357, 0.1121], ["N", 0.5573, 0.0297, 0.9601], ["Al", 0.7404, 0.3404, 0.9085], ["Si", 0.5932, 0.85, 0.3885], ["O", 0.2073, 0.2443, 0.9643], ["O", 0.4952, 0.8488, 0.0914], ["Si", 0.6494, 0.4442, 0.5191], ["Si", 0.7424, 0.2422, 0.6854], ["O", 0.1298, 0.6282, 0.0858], ["O", 0.5478, 0.2253, 0.0866], ["N", 0.2959, 0.4533, 0.9658]]}, "structure_after_r2scan": {"lattice_angstrom": [[12.006, 0.036, 0.094], [0.036, 11.693, 0.195], [0.094, 0.195, 11.602]], "sites_fractional": [["O", 0.5988, 0.99, 0.7408], ["Al", 0.8952, 0.193, 0.3107], ["Al", 0.4187, 0.915, 0.2188], ["Si", 0.0979, 0.3076, 0.2243], ["O", 0.2076, 0.486, 0.75], ["N", 0.8693, 0.2582, 0.9582], ["N", 0.7961, 0.9092, 0.5506], ["O", 0.3519, 0.0109, 0.334], ["Al", 0.2232, 0.2745, 0.3932], ["N", 0.3853, 0.1699, 0.5357], ["Al", 0.7937, 0.8016, 0.4471], ["N", 0.3862, 0.0692, 0.1241], ["N", 0.9469, 0.4747, 0.4927], ["Si", 0.184, 0.8502, 0.16], ["N", 0.0688, 0.0984, 0.8566], ["N", 0.9519, 0.9849, 0.0476], ["O", 0.0427, 0.3674, 0.6872], ["Si", 0.841, 0.5667, 0.4767], ["Al", 0.3865, 0.6888, 0.2763], ["N", 0.0388, 0.8816, 0.8043], ["N", 0.6492, 0.7215, 0.4534], ["O", 0.1695, 0.4466, 0.532], ["Si", 0.6004, 0.9464, 0.0734], ["O", 0.654, 0.384, 0.2106], ["N", 0.7415, 0.1162, 0.6126], ["Al", 0.9407, 0.5279, 0.9413], ["N", 0.7878, 0.6171, 0.606], ["N", 0.5971, 0.7812, 0.8897], ["Al", 0.6597, 0.0827, 0.8481], ["Si", 0.7139, 0.7037, 0.8681], ["Al", 0.4085, 0.4599, 0.2948], ["Si", 0.5489, 0.8567, 0.7745], ["N", 0.8291, 0.7869, 0.8587], ["Si", 0.9333, 0.3429, 0.0587], ["Si", 0.075, 0.4757, 0.426], ["N", 0.6745, 0.2365, 0.8105], ["Al", 0.4035, 0.7196, 0.8864], ["Al", 0.4509, 0.0826, 0.4197], ["O", 0.884, 0.2537, 0.7052], ["Al", 0.3718, 0.5233, 0.0743], ["O", 0.0659, 0.8319, 0.2435], ["N", 0.3068, 0.5588, 0.2194], ["Al", 0.6823, 0.0344, 0.3195], ["Al", 0.8289, 0.9065, 0.9743], ["Si", 0.1817, 0.3839, 0.663], ["N", 0.4103, 0.8524, 0.8004], ["N", 0.7206, 0.5122, 0.4116], ["Si", 0.4302, 0.3095, 0.5116], ["N", 0.1508, 0.4114, 0.1375], ["Al", 0.6317, 0.2729, 0.334], ["O", 0.7996, 0.0337, 0.8891], ["N", 0.6744, 0.656, 0.2078], ["N", 0.7176, 0.861, 0.0754], ["Si", 0.7704, 0.5106, 0.7144], ["N", 0.6686, 0.5941, 0.7821], ["Al", 0.9564, 0.3363, 0.8163], ["Si", 0.4516, 0.5017, 0.6599], ["Al", 0.9896, 0.7028, 0.2799], ["Si", 0.1667, 0.5435, 0.2003], ["Si", 0.5037, 0.1327, 0.1808], ["N", 0.4273, 0.5586, 0.7898], ["Si", 0.0336, 0.1166, 0.4653], ["N", 0.3035, 0.8074, 0.2146], ["N", 0.7391, 0.3884, 0.6254], ["N", 0.4726, 0.6237, 0.0056], ["N", 0.49, 0.5806, 0.336], ["O", 0.3511, 0.3539, 0.3924], ["O", 0.4506, 0.4115, 0.1501], ["O", 0.4834, 0.8122, 0.3222], ["N", 0.8686, 0.4718, 0.0755], ["Al", 0.4166, 0.0643, 0.9707], ["Si", 0.6268, 0.6115, 0.3469], ["N", 0.5026, 0.1911, 0.3095], ["N", 0.9886, 0.0656, 0.3354], ["Si", 0.2, 0.171, 0.8475], ["N", 0.3804, 0.3956, 0.6152], ["Al", 0.0752, 0.0066, 0.7128], ["O", 0.7105, 0.6377, 0.9976], ["O", 0.2066, 0.2133, 0.2479], ["N", 0.6315, 0.4267, 0.9885], ["N", 0.5853, 0.014, 0.1997], ["N", 0.3077, 0.0758, 0.8703], ["N", 0.5655, 0.5464, 0.5887], ["N", 0.5776, 0.9802, 0.4506], ["N", 0.9876, 0.0458, 0.5897], ["O", 0.9422, 0.2324, 0.4639], ["Si", 0.2531, 0.1411, 0.6013], ["N", 0.22, 0.2427, 0.7097], ["Si", 0.8503, 0.0319, 0.5827], ["N", 0.9726, 0.2625, 0.1786], ["Al", 0.557, 0.5408, 0.8946], ["Al", 0.7295, 0.5238, 0.1078], ["Si", 0.146, 0.7022, 0.9701], ["N", 0.2219, 0.0089, 0.6593], ["N", 0.5668, 0.3358, 0.4685], ["N", 0.7272, 0.8713, 0.3144], ["Al", 0.2692, 0.0816, 0.2242], ["N", 0.0219, 0.6588, 0.9048], ["N", 0.6007, 0.8026, 0.6507], ["O", 0.8835, 0.7427, 0.1841], ["O", 0.1638, 0.9957, 0.1699], ["N", 0.8497, 0.4581, 0.8239], ["Si", 0.9641, 0.7691, 0.8347], ["Al", 0.6518, 0.9611, 0.596], ["Al", 0.92, 0.1115, 0.9417], ["N", 0.1658, 0.1628, 0.4867], ["Si", 0.2888, 0.5385, 0.8428], ["N", 0.0849, 0.5829, 0.3174], ["Al", 0.5852, 0.7244, 0.0497], ["Al", 0.314, 0.9624, 0.7693], ["Al", 0.0145, 0.9837, 0.2051], ["N", 0.1564, 0.8393, 0.0165], ["N", 0.1034, 0.3583, 0.3547], ["N", 0.2569, 0.6723, 0.8855], ["Si", 0.644, 0.6727, 0.6092], ["Al", 0.0753, 0.9522, 0.9447], ["O", 0.8894, 0.6898, 0.408], ["N", 0.7481, 0.1723, 0.3213], ["Al", 0.9377, 0.3362, 0.577], ["N", 0.037, 0.3962, 0.9452], ["Si", 0.7556, 0.7824, 0.1969], ["Si", 0.1723, 0.3813, 0.9953], ["Si", 0.5703, 0.3588, 0.1039], ["N", 0.5638, 0.0296, 0.96], ["Al", 0.7405, 0.338, 0.9076], ["Si", 0.5927, 0.8468, 0.3921], ["O", 0.2015, 0.2497, 0.9626], ["O", 0.5021, 0.8455, 0.0975], ["Si", 0.6449, 0.4395, 0.5214], ["Si", 0.7461, 0.242, 0.6852], ["O", 0.1304, 0.6357, 0.0981], ["O", 0.551, 0.2258, 0.0818], ["N", 0.2894, 0.456, 0.9637]]}, "run_times": ["r²SCAN and HSE06 on the channel's crystal in our DFT code (4 atoms): 11 s on 16 vCPUs (Intel Xeon).", "melt, quench and vibrations of the glass with PET-MAD, 6 runs (133 atoms): 2,702 to 4,675 s each on 4 vCPUs (AMD EPYC).", "r²SCAN relaxation of the glass in our DFT code, 6 runs (133 atoms): 99 to 335 s each on 16 vCPUs (AMD EPYC, Intel Xeon).", "levels of the glass in our DFT code, once with HSE06 and twice with dielectric-dependent PBE0, 6 runs (133 atoms): 157 to 650 s each on 16 vCPUs (AMD EPYC, Intel Xeon).", "melt and quench of the insulator on the channel with PET-MAD, 10 runs (317 atoms): 841 to 2,036 s each on 16 vCPUs (AMD EPYC).", "r²SCAN relaxation of the stack in our DFT code, 10 runs (407 atoms): 365 to 685 s each on 16 vCPUs (AMD EPYC, Intel Xeon)."]}